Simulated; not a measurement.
{"series": "Ions by the loss of F from GeF4L (L neutral), in the gas", "what_changes": "the ligand L", "about": "These values are gathered from the members' own records, and the series may have further members that aren't given here. A pair of members is compared in the methods that have both. The methods disagree on it if two put it in opposite orders, each by more than any stated margin, and it's otherwise too close to tell if one is within that margin. Signs are counted likewise. A percentage is null where the mean size is within the margin. Agreement between methods doesn't show that they're right.", "quantities": [{"quantity": "the threshold at 0 K of dissociative attachment, with the electron on what is lost, in eV", "methods_and_checks": ["A threshold is the least energy that an electron has to bring for the parts at rest, with no barrier or resonance calculated, and a negative one means that the step gives out energy. Single points in PySCF, in a triple-zeta basis with diffuse functions (quadruple zeta for CCSD(T)), on ωB97X-D3(BJ) structures, with a shared spin–orbit shift and, unless the value is vertical, zero-point energy. A member may never have been made. Each ion has the lowest form that any start reached. Other isomers weren't searched for, and may lie lower. Thresholds of attachment aren't checked against measurements."], "members": [{"member": "e⁻ + GeF4(PH3) → GeF3(PH3) + F⁻ (L = PH3, phosphine)", "ωB97M-V": 1.74, "PBE0-D3(BJ)": 1.66, "r²SCAN-D4": 1.69, "B2GP-PLYP-D3(BJ)": 1.75, "CCSD(T)": 1.89}, {"member": "e⁻ + GeF4(PMe3) → GeF3(PMe3) + F⁻ (L = PMe3, trimethylphosphine)", "ωB97M-V": 1.83, "PBE0-D3(BJ)": 1.81, "r²SCAN-D4": 1.84, "B2GP-PLYP-D3(BJ)": 1.88}, {"member": "e⁻ + GeF4(NH3) → GeF3(NH3) + F⁻ (L = NH3, ammine)", "ωB97M-V": 1.96, "PBE0-D3(BJ)": 1.94, "r²SCAN-D4": 1.97, "B2GP-PLYP-D3(BJ)": 2.01, "CCSD(T)": 2.18}, {"member": "e⁻ + GeF4(NHMe2) → GeF3(NHMe2) + F⁻ (L = NHMe2, dimethylamine)", "ωB97M-V": 1.95, "PBE0-D3(BJ)": 1.89, "r²SCAN-D4": 1.93, "B2GP-PLYP-D3(BJ)": 1.98}, {"member": "e⁻ + GeF4(NMe3) → GeF3(NMe3) + F⁻ (L = NMe3, trimethylamine)", "ωB97M-V": 1.91, "PBE0-D3(BJ)": 1.84, "r²SCAN-D4": 1.89, "B2GP-PLYP-D3(BJ)": 1.94}, {"member": "e⁻ + GeF4(py) → GeF3(py) + F⁻ (L = py, pyridine)", "ωB97M-V": 1.99, "PBE0-D3(BJ)": 1.97, "r²SCAN-D4": 2.02, "B2GP-PLYP-D3(BJ)": 2.06}, {"member": "e⁻ + GeF4(NCMe) → GeF3(NCMe) + F⁻ (L = NCMe, acetonitrile)", "ωB97M-V": 1.84, "PBE0-D3(BJ)": 1.84, "r²SCAN-D4": 1.85, "B2GP-PLYP-D3(BJ)": 1.92}, {"member": "e⁻ + GeF4(OH2) → GeF3(OH2) + F⁻ (L = OH2, aqua)", "ωB97M-V": 1.8, "PBE0-D3(BJ)": 1.78, "r²SCAN-D4": 1.82, "B2GP-PLYP-D3(BJ)": 1.86, "CCSD(T)": 2.03}, {"member": "e⁻ + GeF4(OMe2) → GeF3(OMe2) + F⁻ (L = OMe2, dimethyl ether)", "ωB97M-V": 1.86, "PBE0-D3(BJ)": 1.81, "r²SCAN-D4": 1.86, "B2GP-PLYP-D3(BJ)": 1.9}, {"member": "e⁻ + GeF4(thf) → GeF3(thf) + F⁻ (L = thf, tetrahydrofuran)", "ωB97M-V": 1.9, "PBE0-D3(BJ)": 1.86, "r²SCAN-D4": 1.92, "B2GP-PLYP-D3(BJ)": 1.96}, {"member": "e⁻ + GeF4(SMe2) → GeF3(SMe2) + F⁻ (L = SMe2, dimethyl sulfide)", "ωB97M-V": 1.67, "PBE0-D3(BJ)": 1.63, "r²SCAN-D4": 1.66, "B2GP-PLYP-D3(BJ)": 1.7}], "agreement": {"margin": 0.05, "all methods": {"on_each_member's_sign": {"agree": 11, "disagree": 0}, "on_each_pair's_order": {"agree": 33, "disagree": 0, "too_close_to_tell": 22}}, "PBE0-D3(BJ) against ωB97M-V": {"on_each_member's_sign": {"agree": 11, "disagree": 0}, "on_each_pair's_order": {"agree": 34, "disagree": 0, "too_close_to_tell": 21}, "mean_difference": -0.0382, "mean_absolute_difference_as_percent_of_the_mean_size": 2.1, "mean_absolute_difference_in_changes_between_members_as_percent_of_their_mean_size": 25.4}, "r²SCAN-D4 against ωB97M-V": {"on_each_member's_sign": {"agree": 11, "disagree": 0}, "on_each_pair's_order": {"agree": 36, "disagree": 0, "too_close_to_tell": 19}, "mean_difference": 0.0, "mean_absolute_difference_as_percent_of_the_mean_size": 1.0, "mean_absolute_difference_in_changes_between_members_as_percent_of_their_mean_size": 23.2}, "B2GP-PLYP-D3(BJ) against ωB97M-V": {"on_each_member's_sign": {"agree": 11, "disagree": 0}, "on_each_pair's_order": {"agree": 36, "disagree": 0, "too_close_to_tell": 19}, "mean_difference": 0.0464, "mean_absolute_difference_as_percent_of_the_mean_size": 2.5, "mean_absolute_difference_in_changes_between_members_as_percent_of_their_mean_size": 21.3}, "CCSD(T) against ωB97M-V": {"on_each_member's_sign": {"agree": 3, "disagree": 0}, "on_each_pair's_order": {"agree": 3, "disagree": 0}, "mean_difference": 0.2, "mean_absolute_difference_as_percent_of_the_mean_size": 10.9, "mean_absolute_difference_in_changes_between_members_as_percent_of_their_mean_size": 36.4}}}, {"quantity": "the threshold at 0 K of dissociative ionisation, in eV", "methods_and_checks": ["A threshold is the least energy that an electron has to bring for the parts at rest, with no barrier or resonance calculated, and a negative one means that the step gives out energy. Single points in PySCF, in a triple-zeta basis with diffuse functions (quadruple zeta for CCSD(T)), on ωB97X-D3(BJ) structures, with a shared spin–orbit shift and, unless the value is vertical, zero-point energy. A member may never have been made. Each ion has the lowest form that any start reached. Other isomers weren't searched for, and may lie lower. The check that follows covers only the members that are marked as within it. On 16 measured thresholds of dissociative ionisation (of halomethanes, three hydrides and three carbonyls), ωB97M-V is off by a mean of 0.25 eV (2.1%), which passes the limit of 3% that was set beforehand, as do its trends."], "members": [{"member": "e⁻ + GeF4(PH3) → GeF3(PH3)⁺ + F + 2 e⁻ (L = PH3, phosphine)", "ωB97M-V": 12.21, "PBE0-D3(BJ)": 12.04, "r²SCAN-D4": 12.21, "B2GP-PLYP-D3(BJ)": 12.11, "CCSD(T)": 12.22}, {"member": "e⁻ + GeF4(PMe3) → GeF3(PMe3)⁺ (as loosely held pieces) + F + 2 e⁻ (L = PMe3, trimethylphosphine)", "note": "GeF3(PMe3)⁺ has 1 stretched or broken Ge–F bond (3.63 Å), 1 stretched or broken Ge–P bond (4.41 Å) and 1 new F–P contact at a bonding distance (1.55 Å). Without the long bonds, its pieces are GeF2 (Hirshfeld charge +0.09) and C3H9FP (Hirshfeld charge +0.91). So this value isn't comparable with an intact ion's.", "ωB97M-V": 10.26, "PBE0-D3(BJ)": 10.38, "r²SCAN-D4": 10.58, "B2GP-PLYP-D3(BJ)": 10.47}, {"member": "e⁻ + GeF4(NH3) → GeF3(NH3)⁺ + F + 2 e⁻ (L = NH3, ammine)", "ωB97M-V": 12.28, "PBE0-D3(BJ)": 12.15, "r²SCAN-D4": 12.33, "B2GP-PLYP-D3(BJ)": 12.25, "CCSD(T)": 12.32}, {"member": "e⁻ + GeF4(NHMe2) → GeF3(NHMe2)⁺ + F + 2 e⁻ (L = NHMe2, dimethylamine)", "ωB97M-V": 11.79, "PBE0-D3(BJ)": 11.64, "r²SCAN-D4": 11.84, "B2GP-PLYP-D3(BJ)": 11.73}, {"member": "e⁻ + GeF4(NMe3) → GeF3(NMe3)⁺ + F + 2 e⁻ (L = NMe3, trimethylamine)", "ωB97M-V": 11.58, "PBE0-D3(BJ)": 11.43, "r²SCAN-D4": 11.62, "B2GP-PLYP-D3(BJ)": 11.51}, {"member": "e⁻ + GeF4(py) → GeF3(py)⁺ + F + 2 e⁻ (L = py, pyridine)", "ωB97M-V": 11.43, "PBE0-D3(BJ)": 11.28, "r²SCAN-D4": 11.47, "B2GP-PLYP-D3(BJ)": 11.37}, {"member": "e⁻ + GeF4(NCMe) → GeF3(NCMe)⁺ + F + 2 e⁻ (L = NCMe, acetonitrile)", "ωB97M-V": 11.98, "PBE0-D3(BJ)": 11.82, "r²SCAN-D4": 11.97, "B2GP-PLYP-D3(BJ)": 11.96}, {"member": "e⁻ + GeF4(OH2) → GeF3(OH2)⁺ + F + 2 e⁻ (L = OH2, aqua)", "ωB97M-V": 12.9, "PBE0-D3(BJ)": 12.78, "r²SCAN-D4": 12.95, "B2GP-PLYP-D3(BJ)": 12.87, "CCSD(T)": 12.96}, {"member": "e⁻ + GeF4(OMe2) → GeF3(OMe2)⁺ + F + 2 e⁻ (L = OMe2, dimethyl ether)", "ωB97M-V": 12.22, "PBE0-D3(BJ)": 12.1, "r²SCAN-D4": 12.28, "B2GP-PLYP-D3(BJ)": 12.15}, {"member": "e⁻ + GeF4(thf) → GeF3(thf)⁺ + F + 2 e⁻ (L = thf, tetrahydrofuran)", "ωB97M-V": 11.91, "PBE0-D3(BJ)": 11.76, "r²SCAN-D4": 11.95, "B2GP-PLYP-D3(BJ)": 11.83}, {"member": "e⁻ + GeF4(SMe2) → GeF3(SMe2)⁺ + F + 2 e⁻ (L = SMe2, dimethyl sulfide)", "ωB97M-V": 11.81, "PBE0-D3(BJ)": 11.65, "r²SCAN-D4": 11.83, "B2GP-PLYP-D3(BJ)": 11.76}], "agreement": {"margin": 0.05, "all methods": {"on_each_member's_sign": {"agree": 11, "disagree": 0}, "on_each_pair's_order": {"agree": 51, "disagree": 0, "too_close_to_tell": 4}}, "PBE0-D3(BJ) against ωB97M-V": {"on_each_member's_sign": {"agree": 11, "disagree": 0}, "on_each_pair's_order": {"agree": 52, "disagree": 0, "too_close_to_tell": 3}, "mean_difference": -0.122, "mean_absolute_difference_as_percent_of_the_mean_size": 1.2, "mean_absolute_difference_in_changes_between_members_as_percent_of_their_mean_size": 9.1}, "r²SCAN-D4 against ωB97M-V": {"on_each_member's_sign": {"agree": 11, "disagree": 0}, "on_each_pair's_order": {"agree": 51, "disagree": 0, "too_close_to_tell": 4}, "mean_difference": 0.06, "mean_absolute_difference_as_percent_of_the_mean_size": 0.5, "mean_absolute_difference_in_changes_between_members_as_percent_of_their_mean_size": 10.3}, "B2GP-PLYP-D3(BJ) against ωB97M-V": {"on_each_member's_sign": {"agree": 11, "disagree": 0}, "on_each_pair's_order": {"agree": 53, "disagree": 0, "too_close_to_tell": 2}, "mean_difference": -0.0327, "mean_absolute_difference_as_percent_of_the_mean_size": 0.6, "mean_absolute_difference_in_changes_between_members_as_percent_of_their_mean_size": 10.2}, "CCSD(T) against ωB97M-V": {"on_each_member's_sign": {"agree": 3, "disagree": 0}, "on_each_pair's_order": {"agree": 3, "disagree": 0}, "mean_difference": 0.0367, "mean_absolute_difference_as_percent_of_the_mean_size": 0.3, "mean_absolute_difference_in_changes_between_members_as_percent_of_their_mean_size": 7.2}}}, {"quantity": "the threshold at 0 K of dissociative attachment, with the electron on what remains, in eV", "methods_and_checks": ["A threshold is the least energy that an electron has to bring for the parts at rest, with no barrier or resonance calculated, and a negative one means that the step gives out energy. Single points in PySCF, in a triple-zeta basis with diffuse functions (quadruple zeta for CCSD(T)), on ωB97X-D3(BJ) structures, with a shared spin–orbit shift and, unless the value is vertical, zero-point energy. A member may never have been made. Each ion has the lowest form that any start reached. Other isomers weren't searched for, and may lie lower. Thresholds of attachment aren't checked against measurements."], "members": [{"member": "e⁻ + GeF4(PH3) → GeF3(PH3)⁻ (as loosely held pieces) + F (L = PH3, phosphine)", "note": "GeF3(PH3)⁻ has 1 stretched or broken Ge–P bond (4.12 Å). Without the long bond, its pieces are GeF3 (Hirshfeld charge -0.91) and PH3 (Hirshfeld charge -0.09). So this value isn't comparable with an intact ion's.", "ωB97M-V": 1.25, "PBE0-D3(BJ)": 1.36, "r²SCAN-D4": 1.49, "B2GP-PLYP-D3(BJ)": 1.44, "CCSD(T)": 1.45}, {"member": "e⁻ + GeF4(PMe3) → GeF3(PMe3)⁻ (as loosely held pieces) + F (L = PMe3, trimethylphosphine)", "note": "GeF3(PMe3)⁻ has 1 stretched or broken Ge–P bond (5.00 Å). Without the long bond, its pieces are GeF3 (Hirshfeld charge -0.86) and C3H9P (Hirshfeld charge -0.14). So this value isn't comparable with an intact ion's.", "ωB97M-V": 1.81, "PBE0-D3(BJ)": 1.96, "r²SCAN-D4": 2.11, "B2GP-PLYP-D3(BJ)": 2.03}, {"member": "e⁻ + GeF4(NH3) → GeF3(NH3)⁻ (as loosely held pieces) + F (L = NH3, ammine)", "note": "GeF3(NH3)⁻ has 1 stretched or broken Ge–N bond (3.75 Å). Without the long bond, its pieces are GeF3 (Hirshfeld charge -0.91) and NH3 (Hirshfeld charge -0.09). So this value isn't comparable with an intact ion's.", "ωB97M-V": 1.78, "PBE0-D3(BJ)": 1.83, "r²SCAN-D4": 1.99, "B2GP-PLYP-D3(BJ)": 1.93, "CCSD(T)": 2.0}, {"member": "e⁻ + GeF4(NHMe2) → GeF3(NHMe2)⁻ (as loosely held pieces) + F (L = NHMe2, dimethylamine)", "note": "GeF3(NHMe2)⁻ has 1 stretched or broken Ge–N bond (3.95 Å). Without the long bond, its pieces are GeF3 (Hirshfeld charge -0.86) and C2H7N (Hirshfeld charge -0.14). So this value isn't comparable with an intact ion's.", "ωB97M-V": 1.97, "PBE0-D3(BJ)": 2.0, "r²SCAN-D4": 2.17, "B2GP-PLYP-D3(BJ)": 2.15}, {"member": "e⁻ + GeF4(NMe3) → GeF3(NMe3)⁻ (as loosely held pieces) + F (L = NMe3, trimethylamine)", "note": "GeF3(NMe3)⁻ has 1 stretched or broken Ge–N bond (4.87 Å). Without the long bond, its pieces are GeF3 (Hirshfeld charge -0.89) and C3H9N (Hirshfeld charge -0.11). So this value isn't comparable with an intact ion's.", "ωB97M-V": 2.11, "PBE0-D3(BJ)": 2.1, "r²SCAN-D4": 2.31, "B2GP-PLYP-D3(BJ)": 2.3}, {"member": "e⁻ + GeF4(py) → GeF3(py)⁻ (as loosely held pieces) + F (L = py, pyridine)", "note": "GeF3(py)⁻ has 1 stretched or broken Ge–N bond (6.53 Å). Without the long bond, its pieces are GeF3 (Hirshfeld charge -0.87) and C5H5N (Hirshfeld charge -0.13). So this value isn't comparable with an intact ion's.", "PBE0-D3(BJ)": 1.76, "r²SCAN-D4": 1.94, "B2GP-PLYP-D3(BJ)": 1.89}, {"member": "e⁻ + GeF4(NCMe) → GeF3(NCMe)⁻ (as loosely held pieces) + F (L = NCMe, acetonitrile)", "note": "GeF3(NCMe)⁻ has 1 stretched or broken Ge–N bond (6.31 Å). Without the long bond, its pieces are GeF3 (Hirshfeld charge -0.87) and C2H3N (Hirshfeld charge -0.13). So this value isn't comparable with an intact ion's.", "ωB97M-V": 1.05, "PBE0-D3(BJ)": 1.09, "r²SCAN-D4": 1.24, "B2GP-PLYP-D3(BJ)": 1.22}, {"member": "e⁻ + GeF4(OH2) → GeF3(OH2)⁻ (as loosely held pieces) + F (L = OH2, aqua)", "note": "GeF3(OH2)⁻ has 1 stretched or broken Ge–O bond (3.80 Å). Without the long bond, its pieces are GeF3 (Hirshfeld charge -0.86) and OH2 (Hirshfeld charge -0.14). So this value isn't comparable with an intact ion's.", "ωB97M-V": 1.15, "PBE0-D3(BJ)": 1.16, "r²SCAN-D4": 1.33, "B2GP-PLYP-D3(BJ)": 1.26, "CCSD(T)": 1.37}, {"member": "e⁻ + GeF4(OMe2) → GeF3(OMe2)⁻ (as loosely held pieces) + F (L = OMe2, dimethyl ether)", "note": "GeF3(OMe2)⁻ has 1 stretched or broken Ge–O bond (4.84 Å). Without the long bond, its pieces are GeF3 (Hirshfeld charge -0.89) and C2H6O (Hirshfeld charge -0.10). So this value isn't comparable with an intact ion's.", "ωB97M-V": 1.55, "PBE0-D3(BJ)": 1.53, "r²SCAN-D4": 1.73, "B2GP-PLYP-D3(BJ)": 1.71}, {"member": "e⁻ + GeF4(thf) → GeF3(thf)⁻ (as loosely held pieces) + F (L = thf, tetrahydrofuran)", "note": "GeF3(thf)⁻ has 1 stretched or broken Ge–O bond (5.24 Å). Without the long bond, its pieces are GeF3 (Hirshfeld charge -0.85) and C4H8O (Hirshfeld charge -0.15). So this value isn't comparable with an intact ion's.", "ωB97M-V": 1.59, "PBE0-D3(BJ)": 1.58, "r²SCAN-D4": 1.78, "B2GP-PLYP-D3(BJ)": 1.76}, {"member": "e⁻ + GeF4(SMe2) → GeF3(SMe2)⁻ (as loosely held pieces) + F (L = SMe2, dimethyl sulfide)", "note": "GeF3(SMe2)⁻ has 1 stretched or broken Ge–S bond (5.08 Å). Without the long bond, its pieces are GeF3 (Hirshfeld charge -0.88) and C2H6S (Hirshfeld charge -0.12). So this value isn't comparable with an intact ion's. The methods disagree on the form of GeF3(SMe2)⁻: another is lower in r²SCAN-D4 and B2GP-PLYP-D3(BJ), by up to 0.18 eV.", "ωB97M-V": 1.45, "PBE0-D3(BJ)": 1.54}]}]}